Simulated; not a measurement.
{"formula": "Zn4Ta2O9", "space_group": "P-1", "property": "relaxed structure and formation energy", "method": {"name": "r²SCAN", "program": "dft", "known_error": "On oxides and halides in our tests, it missed measured formation enthalpies by 0.07 eV per atom and volumes by 1% on average. Its competing phases and elements may have used any of our builds. Put on one zero, their energies agreed within 0.13 meV per atom in nine of ten, but about one magnetic run in fifty ended in another state."}, "notes": ["A learned potential took the relaxation's first steps, and DFT finished it. No distortion of lower symmetry was looked for, except any that an order of spins or orbitals brings, so the crystal may be unstable against one.", "The values with spin–orbit coupling rest on a further run, with no atom moved. All the others leave it out.", "The hull is built from a list of measured and predicted phases of these elements, in the same method. Most of those were relaxed by a learned potential and then loosely by DFT, which in a few left the potential's cell as it was.", "In our tests the cohesive energies of 22 transition metals missed by 0.4 eV per atom on average, and a compound carries its elements' errors in proportion.", "A label such as Zn1 counts that element's sites, in the structure's order.", "The formation energy is relative to hcp Zn, bcc Ta and O₂ molecules.", "The relaxed crystal is itself among the listed phases, one from the Materials Project.", "In a wide-gap oxide of Ti, V, Nb, Ta, Mo or W, the gap in r²SCAN is typically 0 to 15% below the measured edge of absorption, by our tests."], "structure": {"cell": {"a": 8.735, "b": 8.805, "c": 10.367, "alpha": 87.17, "beta": 87.34, "gamma": 61.31}, "sites": [["Zn", "2i", 0.0068, 0.258, 0.2308], ["Zn", "2i", 0.04, 0.3441, 0.5664], ["Zn", "2i", 0.1028, 0.561, 0.0585], ["Zn", "2i", 0.2215, 0.8006, 0.2571], ["Zn", "2i", 0.3283, 0.5955, 0.5453], ["Zn", "2i", 0.3394, 0.0641, 0.0695], ["Zn", "2i", 0.3611, 0.6738, 0.9613], ["Zn", "2i", 0.4283, 0.8951, 0.4522], ["Ta", "1a", 0, 0, 0], ["Ta", "1b", 0, 0, 0.5], ["Ta", "2i", 0.3068, 0.002, 0.7423], ["Ta", "2i", 0.3251, 0.3538, 0.2969], ["Ta", "2i", 0.3328, 0.3532, 0.8009], ["O", "2i", 0.0898, 0.0483, 0.3373], ["O", "2i", 0.0926, 0.7593, 0.9417], ["O", "2i", 0.0969, 0.056, 0.8372], ["O", "2i", 0.1166, 0.7537, 0.446], ["O", "2i", 0.1267, 0.4128, 0.9074], ["O", "2i", 0.1259, 0.4076, 0.4061], ["O", "2i", 0.218, 0.5631, 0.701], ["O", "2i", 0.2233, 0.9527, 0.5829], ["O", "2i", 0.2228, 0.2639, 0.1712], ["O", "2i", 0.2303, 0.9139, 0.078], ["O", "2i", 0.2378, 0.572, 0.2019], ["O", "2i", 0.2407, 0.2351, 0.6728], ["O", "2i", 0.4099, 0.0869, 0.8798], ["O", "2i", 0.4364, 0.4216, 0.9253], ["O", "2i", 0.442, 0.7668, 0.813], ["O", "2i", 0.4527, 0.4008, 0.4247], ["O", "2i", 0.4542, 0.7534, 0.3108], ["O", "2i", 0.4631, 0.0924, 0.3756]], "relaxed_in": "r²SCAN", "before_relaxation": {"source": "a calculated one from the Materials Project", "space_group": "P-1", "cell": {"a": 8.864, "b": 8.96, "c": 10.489, "alpha": 87.61, "beta": 87.5, "gamma": 61.23}, "sites": [["Zn", "2i", 0.0079, 0.2564, 0.2319], ["Zn", "2i", 0.0399, 0.3444, 0.566], ["Zn", "2i", 0.099, 0.5673, 0.0577], ["Zn", "2i", 0.225, 0.797, 0.2579], ["Zn", "2i", 0.328, 0.5949, 0.546], ["Zn", "2i", 0.341, 0.0595, 0.071], ["Zn", "2i", 0.3636, 0.6744, 0.9604], ["Zn", "2i", 0.4245, 0.9006, 0.451], ["Ta", "1a", 0, 0, 0], ["Ta", "1b", 0, 0, 0.5], ["Ta", "2i", 0.3069, 0.0021, 0.7426], ["Ta", "2i", 0.3257, 0.3532, 0.2966], ["Ta", "2i", 0.3307, 0.3538, 0.8008], ["O", "2i", 0.089, 0.0475, 0.3382], ["O", "2i", 0.0902, 0.7615, 0.9411], ["O", "2i", 0.1014, 0.0515, 0.8397], ["O", "2i", 0.1167, 0.7547, 0.4459], ["O", "2i", 0.1268, 0.4148, 0.9077], ["O", "2i", 0.1287, 0.4078, 0.4074], ["O", "2i", 0.2161, 0.5609, 0.7003], ["O", "2i", 0.2211, 0.9547, 0.5836], ["O", "2i", 0.2251, 0.2592, 0.174], ["O", "2i", 0.2297, 0.9111, 0.0791], ["O", "2i", 0.237, 0.5696, 0.2021], ["O", "2i", 0.2378, 0.2343, 0.6757], ["O", "2i", 0.4082, 0.0887, 0.88], ["O", "2i", 0.4355, 0.4237, 0.9229], ["O", "2i", 0.443, 0.7688, 0.8129], ["O", "2i", 0.4524, 0.4044, 0.4212], ["O", "2i", 0.457, 0.7542, 0.3108], ["O", "2i", 0.465, 0.0939, 0.3763]]}}, "values": {"formation_energy_eV_per_atom": -2.302, "energy_above_hull_meV_per_atom": 29, "cohesive_energy_eV_per_atom": 5.46, "band_gap_eV": 3.53, "gap_is_direct": false, "least_direct_gap_eV": 3.64, "density_g_per_cm3": 7.3, "volume_Å3_per_atom": 11.64, "magnetic_order": "none", "formation_energy_with_spin_orbit_eV_per_atom": -2.3, "band_gap_with_spin_orbit_eV": 3.49, "least_direct_gap_with_spin_orbit_eV": 3.58, "dimensions_of_bonding": 3, "is_polar": false, "nearest_neighbours_Å": {"Ta–O": 1.89, "Zn–O": 1.9}, "neighbours": {"Zn1, Zn5 and Zn6": "4 O at 1.90 to 2.07 Å [ZnO₄, with angles of 91 to 133°]", "Zn2": "4 O at 1.92 to 1.99 Å [ZnO₄, with angles of 90 to 121°]", "Zn3": "5 O (4 at 1.92 to 2.04 and 1 at 2.55 Å) [distorted ZnO₅ square pyramid; 1 more O at 2.87 Å]", "Zn4": "6 O (5 at 1.97 to 2.23 and 1 at 2.65 Å) [ZnO₆ octahedron, uneven bonds, angles 73 to 108°]", "Zn7": "5 O at 1.97 to 2.25 Å [ZnO₅ square pyramid]", "Zn8": "5 O (4 at 1.91 to 2.09 and 1 at 2.59 Å) [2 more O at 2.82 to 2.88 Å]", "Ta1, Ta2, Ta3, Ta4 and Ta5": "6 O at 1.89 to 2.23 Å [TaO₆ octahedron, uneven bonds, angles 73 to 100°]", "O1, O7, O11 and O17": "2 Zn at 1.91 to 2.11 Å and 1 Ta at 1.90 to 1.98 Å", "O2 and O4": "1 Ta at 1.99 to 2.00 Å and 3 Zn at 1.95 to 2.23 Å", "O3": "2 Ta at 1.90 and 2.00 Å (144° apart) and 1 Zn at 2.65 Å", "O5, O6 and O14": "2 Zn at 1.92 to 2.04 Å and 1 Ta at 1.89 to 1.92 Å", "O8": "2 Ta at 1.98 and 2.01 Å and 1 Zn at 2.07 Å", "O9": "3 Zn (1 at 1.90, 1 at 1.98 and 1 at 2.55 Å) and 1 Ta at 2.00 Å", "O10": "3 Zn (1 at 1.96, 1 at 2.08 and 1 at 2.25 Å) and 1 Ta at 1.98 Å", "O12 and O15": "1 Zn at 1.92 to 1.97 Å and 2 Ta at 1.95 to 2.13 Å", "O13 and O18": "2 Zn at 2.02 to 2.09 Å and 2 Ta at 2.07 to 2.23 Å", "O16": "1 Ta at 1.95 Å and 3 Zn (1 at 1.97, 1 at 1.99 and 1 at 2.59 Å)"}, "shortest_distances_of_other_pairs_Å": {"Zn–Zn": 2.79, "Zn–Ta": 3.11, "Ta–Ta": 3.26}, "lowest_mixture_of_other_formulas": [{"formula": "Zn3Ta2O8", "space_group": "C2/c", "share_of_atoms": 0.867, "formation_energy_eV_per_atom": -2.438, "structure_is_from": "the Materials Project"}, {"formula": "ZnO", "space_group": "P6_3mc", "share_of_atoms": 0.133, "formation_energy_eV_per_atom": -1.636, "structure_is_from": "the Materials Project"}], "energy_above_that_mixture_meV_per_atom": 29}, "notes_on_the_results": {"notes": ["Through its 4 to 6 O, each Zn shares edges with 0 to 1 Zn and 0 to 2 Ta, and corners with 2 to 7 Zn (Zn–O–Zn 90 to 123°) and 3 to 6 Ta. Through its 6 O, each Ta shares edges with 0 to 4 Zn and 0 to 2 Ta, and corners with 6 to 11 Zn and 0 to 2 Ta (Ta–O–Ta 141 to 144°).", "Another structure of this formula, one from the Materials Project in space group P-3c1, lies 2 meV per atom above the crystal, which counts as a tie, and its volume is about 6% smaller.", "No moments survive from a start with parallel spins.", "The band gap is indirect, from the zone-boundary point k = (0, 0.5, 0.5) to the zone-boundary point k = (0.5, 0, 0). The least direct gap lies at the zone-boundary point k = (0, 0.5, 0.5). Here k is in the reciprocal axes of the conventional cell."]}, "run_times": {"relaxation_and_ground_state": ["The learned potential PET-MAD, first guess at the structure, which DFT may not use (60 atoms): 23 s on 4 vCPUs (Intel Xeon).", "r²SCAN single point, 3 runs (60 atoms): from 11 s (12 k-points) to 49 s (75 k-points) on 16 vCPUs (AMD EPYC), summing to 83 s.", "r²SCAN relaxation (60 atoms, 18 k-points, 5 steps): 31 s on 16 vCPUs (AMD EPYC).", "r²SCAN single point with band energies, 2 runs (60 atoms, 18 k-points): 28 s (bands at 29 k-points) and 46 s (bands at 65 k-points) on 16 vCPUs (AMD EPYC).", "r²SCAN+SOC single point with band energies (60 atoms, 12 k-points, bands at 12 k-points): 64 s on 16 vCPUs (AMD EPYC).", "Together these used 69 vCPU-minutes."]}}